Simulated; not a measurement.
{"formula": "Ag2CdGeTeSe3", "space_group": "Cm", "property": "Seebeck coefficient against doping and temperature", "of": {"carriers": "electrons"}, "method": {"name": "Boltzmann equation at a constant relaxation time, on r²SCAN's bands with spin–orbit coupling and without rVV10", "program": "The DFT code and BoltzTraP2 26.3.1", "known_error": "In our tests on 18 doped crystals with gaps under 1 eV in r²SCAN, it missed 76 measured coefficients by 24 μV/K in the median, and nine in ten by under 100."}, "notes": ["BoltzTraP2 interpolated the bands from 299 k-points that symmetry leaves distinct, and misses further points near the edges by about 1 meV.", "The undoped values hang on the gap, and the coefficient above all on the assumption that electrons and holes have the same relaxation time. At 300 K they hold only for a perfect crystal, since a real one's defects can outnumber so few carriers.", "Each mass is that of one parabolic band with as many electrons and the same conductivity or Seebeck coefficient. Those are of the electrons alone, and count the undoped crystal's own among them.", "The values without an axis are for grains of all orientations side by side. In so low a symmetry the axes are the conductivity's principal ones, which are found anew at each doping and temperature.", "While one sign of carrier conducts, the coefficient depends on how the relaxation time changes with energy, and not on its length. The second set of values has scattering in proportion to the density of states, which in doped crystals missed measurements by more, nearly always falling short, and sometimes had the wrong sign.", "Doping only moves the Fermi level in the static crystal's bands, which is crude at 10²¹ per cm³. Phonon drag and polarons are left out, and whether the crystal can be so doped or so heated isn't calculated.", "The remaining notes are on the crystal's structure and ground state.", "r²SCAN+rVV10 puts Cu's and Ag's filled d levels too high, so such a compound's gap is typically 0.6 to 1.1 eV too narrow, and can close."], "caution": "Some of these results are doubtful; see the notes after them.", "values": {"net_doping_per_cm3": [1e+18, 1e+19, 1e+20, 1e+21], "seebeck_coefficient_microvolt_per_K": {"300 K": [-159, -56, null, null], "600 K": [-128, -109, -65, null], "900 K": [-89, -121, -100, null]}, "seebeck_coefficient_with_scattering_by_density_of_states_microvolt_per_K": {"300 K": [-104, -11, null, null], "600 K": [-116, -37, 31, null], "900 K": [-86, -57, 24, null]}, "seebeck_coefficient_by_axis_microvolt_per_K": {"best conducting": {"300 K": [-156, -53, null, null], "600 K": [-69, -101, -67, null], "900 K": [-12, -85, -104, null]}, "second": {"300 K": [-159, -56, null, null], "600 K": [-183, -111, -66, null], "900 K": [-133, -145, -102, null]}, "third": {"300 K": [-164, -60, null, null], "600 K": [-159, -115, -62, null], "900 K": [-160, -141, -94, null]}}, "conductivity_over_relaxation_time_1e18_per_ohm_m_s": {"300 K": [0.34, 2.3, null, null], "600 K": [0.67, 2.1, 11, null], "900 K": [1.7, 2.4, 9.8, null]}, "conductivity_over_relaxation_time_by_axis_1e18_per_ohm_m_s": {"best conducting": {"300 K": [0.42, 2.6, null, null], "600 K": [0.84, 2.4, 11, null], "900 K": [2.2, 2.8, 11, null]}, "second": {"300 K": [0.33, 2.2, null, null], "600 K": [0.59, 2.0, 11, null], "900 K": [1.5, 2.2, 10, null]}, "third": {"300 K": [0.28, 2.1, null, null], "600 K": [0.57, 2.0, 9.7, null], "900 K": [1.4, 2.2, 9.0, null]}}, "undoped_seebeck_coefficient_microvolt_per_K": {"300 K": -189, "600 K": -106, "900 K": -82}, "undoped_seebeck_coefficient_with_scattering_by_density_of_states_microvolt_per_K": {"300 K": -280, "600 K": -133, "900 K": -89}, "undoped_seebeck_coefficient_by_axis_microvolt_per_K": {"best conducting": {"300 K": -81, "600 K": -23, "900 K": 1}, "second": {"300 K": -305, "600 K": -181, "900 K": -129}, "third": {"300 K": -256, "600 K": -161, "900 K": -161}}, "undoped_conductivity_over_relaxation_time_1e18_per_ohm_m_s": {"300 K": 0.042, "600 K": 0.57, "900 K": 1.6}, "undoped_conductivity_over_relaxation_time_by_axis_1e18_per_ohm_m_s": {"best conducting": {"300 K": 0.058, "600 K": 0.75, "900 K": 2.1}, "second": {"300 K": 0.036, "600 K": 0.48, "900 K": 1.4}, "third": {"300 K": 0.032, "600 K": 0.47, "900 K": 1.4}}, "undoped_carriers_of_each_sign_per_cm3": {"300 K": 9.7e+16, "600 K": 1.8e+18, "900 K": 7.3e+18}, "fermi_level_above_the_conduction_band_bottom_eV": {"300 K": [0.04, 0.19, null, null], "600 K": [0.04, 0.16, 0.48, null], "900 K": [0.09, 0.15, 0.44, null]}, "conductivity_mass_in_electron_masses": {"300 K": [0.083, 0.12, null, null], "600 K": [0.11, 0.13, 0.27, null], "900 K": [0.15, 0.16, 0.29, null]}, "seebeck_mass_in_electron_masses": {"300 K": [0.068, 0.088, null, null], "600 K": [0.08, 0.095, 0.24, null], "900 K": [0.11, 0.12, 0.26, null]}, "highest_power_factor_over_relaxation_time_1e10_W_per_m_K2_s": {"300 K": 0.89, "600 K": 4.8, "900 K": 12}, "doping_at_that_power_factor_per_cm3": {"300 K": 1e+18, "600 K": 1e+20, "900 K": 1e+20}, "seebeck_coefficient_at_that_power_factor_microvolt_per_K": {"300 K": -135, "600 K": -66, "900 K": -99}, "with_a_coefficient_of_at_least_100_microvolt_per_K": {"highest_power_factor_over_relaxation_time_1e10_W_per_m_K2_s": {"600 K": 2.5, "900 K": 10}, "doping_at_that_power_factor_per_cm3": {"600 K": 1e+19, "900 K": 1e+20}, "seebeck_coefficient_at_that_power_factor_microvolt_per_K": {"600 K": -100, "900 K": -100}}, "gap_of_these_bands_eV": 0.16}, "structure": {"cell": {"a": 8.529, "b": 8.358, "c": 7.38, "beta": 124.12}, "sites": [["Ag", "4b", 0, 0.2287, 0], ["Cd", "2a", 0.4705, 0, 0.4801], ["Ge", "2a", 0.9653, 0, 0.4816], ["Te", "2a", 0.3313, 0, 0.7476], ["Se", "2a", 0.8499, 0, 0.7087], ["Se", "4b", 0.3644, 0.2721, 0.2451]], "relaxed_in": "r²SCAN+rVV10", "starting_structure": "a calculated one from the Open Quantum Materials Database"}, "ground_state": {"method": "r²SCAN+rVV10", "program": "dft", "energy_above_hull_meV_per_atom": 40, "magnetic_order": "none"}, "notes_on_the_results": {"notes": ["The undoped crystal's own electrons and holes change the coefficient by 10 μV/K or more up to 10¹⁸ per cm³ at 600 K and up to 10¹⁹ at 900 K, and the second set's often at heavier doping and lower temperature too. Those values hang on the gap, and on giving electrons and holes the same relaxation time. r²SCAN usually makes a gap too narrow. HSE06 gives these bands a gap of 0.65 eV.", "The bands have a gap of 0.16 eV, against a gap of 0.20 eV without spin–orbit coupling.", "Within 0.3 eV of their bottom, the conduction bands have minima at Γ (one valley).", "A null Seebeck coefficient at one doping is where the Fermi level would lie over 0.5 eV beyond the gap, which wasn't calculated.", "The highest power factor is sought among the dopings of 10¹⁷ to 10²¹ per cm³ that give the coefficient the carriers' own sign, and leave the Fermi level within 0.5 eV of the gap. At 600 and 900 K it is still rising at one of those limits. At 600 and 900 K its coefficient is under 100 μV/K in size, so the carriers' own conduction of heat would leave a poor thermoelectric."]}, "run_times": {"this_property": ["r²SCAN single point, 2 runs (8 atoms): 15 s (45 k-points) and 33 s (180 k-points) on 4 vCPUs (Intel Xeon).", "r²SCAN single point with band energies (8 atoms, 96 k-points, bands at 194 k-points): 19 s on 16 vCPUs (AMD EPYC).", "r²SCAN single point with band energies, 2 runs (8 atoms, 96 k-points, bands at 5 k-points): 17 to 19 s each on 4 vCPUs (Intel Xeon).", "r²SCAN+SOC single point with band energies, 4 runs (8 atoms, 100 k-points): from 29 s (bands at 29 k-points) to 68 s (bands at 156 k-points) on 16 vCPUs (AMD EPYC), summing to 3.1 min.", "BoltzTraP2, band interpolation and Boltzmann transport (8 atoms, 8 bands, 299 irreducible k-points): 16 s on 4 vCPUs (AMD EPYC).", "BoltzTraP2, band interpolation and search for valleys (8 atoms, 8 bands, 299 irreducible k-points): 13 s on 4 vCPUs (AMD EPYC).", "Together these used 62 vCPU-minutes."]}}